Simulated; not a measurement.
{"formula": "Ba2ZnIn", "space_group": "P4/mmm", "property": "electric field gradients and quadrupole couplings", "method": {"name": "r²SCAN", "program": "dft", "known_error": "In our tests on 74 crystals, 83 quadrupole couplings of various elements lay typically 10% from the measured ones, and within 25% four times in five, though small ones can be far off."}, "notes": ["The gradients are for atoms at rest. Vzz is the tensor's principal value of largest size. A coupling is the size of eQVzz/h, for the isotope's tabulated quadrupole moment Q (Stone, IAEA, INDC(NDS)-0833, 2021).", "Spin–orbit coupling is left out, which can move the gradients at and beside In. In our tests it moved some heavy elements' by next to nothing, and Bi's in Bi₂Se₃ by over half."], "caution": "Some of these results are doubtful; see the notes after them.", "values": {"sites": {"Ba": {"Vzz_1e21_V_per_m2": -4.8, "asymmetry": 0.54, "isotope": "137Ba", "quadrupole_coupling_size_MHz": 27.4, "highest_NQR_line_MHz": 14.4}, "Zn": {"Vzz_1e21_V_per_m2": -1.18, "asymmetry": 0.0, "isotope": "67Zn", "quadrupole_coupling_size_MHz": 3.49, "highest_NQR_line_MHz": 1.05}, "In": {"Vzz_1e21_V_per_m2": 5.01, "asymmetry": 0.0, "Vzz_axis": "along c", "isotope": "115In", "quadrupole_coupling_size_MHz": 93.4, "highest_NQR_line_MHz": 15.6}}}, "structure": {"cell": {"a": 5.955, "c": 4.157}, "sites": [["Ba", "2e", 0, 0.5, 0.5], ["Zn", "1a", 0, 0, 0], ["In", "1c", 0.5, 0.5, 0]], "relaxed_in": "r²SCAN", "starting_structure": "a calculated one from the Alexandria database"}, "ground_state": {"method": "r²SCAN", "program": "dft", "energy_above_hull_meV_per_atom": 61, "magnetic_order": "none"}, "notes_on_the_results": {"notes": ["By Löwdin's projections, In's p orbital along the axis of Vzz holds 0.64 electrons, and the two across it 0.79 each on average. These counts move charge from anions to cations, so they compare only between sites with like neighbours, and to about 0.03 electron. In our tests an imbalance of under 0.2 electron followed the gradient poorly.", "At Ba and Zn, a coarser mesh of k-points may change the gradient by up to a quarter, or by 0.04 × 10²¹ V/m² where it is small.", "The remaining notes are on the crystal's structure and ground state.", "Another structure of this formula, one from the Materials Project in space group Fm-3m, lies 6 meV per atom below the crystal."]}, "run_times": {"this_property": ["r²SCAN single point with electric field gradients (4 atoms, 7,056 k-points): 18 s on 16 vCPUs (AMD EPYC).", "r²SCAN single point with electric field gradients (4 atoms, 2,600 k-points): 25 s on 4 vCPUs (AMD EPYC).", "r²SCAN single point (4 atoms, 1,408 k-points): 19 s on 4 vCPUs (AMD EPYC).", "Together these used 7.7 vCPU-minutes."]}}